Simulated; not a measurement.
{"formula": "Gd3CuSnS7", "space_group": "P6_3", "property": "band gap and magnetic moments under pressure", "method": {"name": "r²SCAN, from cells of slightly less and more volume with the shape and atoms relaxed, at 0 K", "program": "dft", "known_error": "In our tests of r²SCAN on nine mostly stiff crystals without moments, the gap's dE/d ln V was on average 1.0 eV from the measured one and its dE/dP 7 meV per GPa, though a soft crystal's error per GPa can be many times that, and those tests say nothing of a magnet's slopes."}, "notes": ["The slopes leave out spin–orbit coupling, which can change them.", "The remaining notes are on the crystal's structure and ground state.", "The gap in r²SCAN is typically 20 to 30% too narrow, by our tests.", "r²SCAN can choose the wrong magnetic order, or give one to a crystal that really has none."], "caution": "The crystal's structure or ground state is in some doubt; see the notes after the results.", "structure": {"cell": {"a": 9.825, "c": 6.261}, "sites": [["Gd", "6c", 0.151, 0.3601, 0], ["Cu", "2a", 0, 0, 0.1086], ["Sn", "2b", "1/3", "2/3", 0.4331], ["S", "2b", "1/3", "2/3", 0.8132], ["S", "6c", 0.0836, 0.5622, 0.2573], ["S", "6c", 0.1133, 0.2588, 0.5777]], "relaxed_in": "r²SCAN", "starting_structure": "a calculated one from the Materials Project"}, "values": {"gap_slope_with_pressure_meV_per_GPa": 29.6, "gap_slope_with_log_volume_eV": -1.8, "least_direct_gap_slope_with_log_volume_eV": -1.83, "log_moment_slope_with_log_volume": 0.02, "hydrostatic_bulk_modulus_GPa": 60.7}, "ground_state": {"method": "r²SCAN", "program": "dft", "energy_above_hull_meV_per_atom": 0, "band_gap_eV": 1.8, "band_gap_with_spin_orbit_eV": 1.8, "magnetic_order": "ferrimagnetic", "kind_of_order_is_decided_in_this_method": false}, "notes_on_the_results": {"notes": ["With 2% less and more volume (steps of 0.02 in ln V), and the shape and atoms relaxed, in the same magnetic order, the pressure changes by +1.26 and −1.17 GPa, which is a bulk modulus of 60.7 GPa. Each 1% of volume changes a by 0.23% and c by 0.55%.", "The r²SCAN gap changes by +35 meV when squeezed and by −37 meV when stretched, so dE/d ln V is −1.80 eV and dE/dP is 29.6 meV per GPa.", "The least direct gap changes by +36 meV when squeezed and by −37 meV when stretched, so its dE/d ln V is −1.83 eV and its dE/dP is 30.2 meV per GPa.", "The integral of the spin density's size, which is 1.79 μB per atom, changes by −0.03% when squeezed and by +0.03% when stretched, so d ln m/d ln V is 0.02. The net moment doesn't change.", "The remaining notes are on the crystal's structure and ground state.", "The magnetic order is undecided, since the lowest states are too close to rank with confidence."]}, "run_times": {"this_property": ["r²SCAN relaxation in a fixed cell, 9 runs (24 atoms, 96 k-points, spin-polarised): from 76 s (1 step) to 3.6 min (4 steps) on 16 vCPUs (AMD EPYC), summing to 25 min.", "r²SCAN single point with band energies, 3 runs (24 atoms, 96 k-points, bands at 73 k-points, spin-polarised): 1.8 to 2.2 min each on 16 vCPUs (AMD EPYC), summing to 5.8 min.", "Together these used 8.2 vCPU-hours."]}}